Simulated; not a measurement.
{"series": "TiCpCl2* → TiCl2* + (Cp)* (Cp is cyclopentadienyl, C5H5), on the clean faces of conductors", "what_changes": "the face", "about": "These values are gathered from the members' own records, and the series may have further members that aren't given here. A pair of members is compared in the methods that have both. The methods disagree on it if two put it in opposite orders, each by more than any stated margin, and it's otherwise too close to tell if one is within that margin. Signs are counted likewise. A percentage is null where the mean size is within the margin. Agreement between methods doesn't show that they're right.", "quantities": [{"quantity": "the reaction's energy, in eV", "methods_and_checks": ["Plane-wave PAW DFT. rev-vdW-DF2 made the structures and vibrations, from starts that learned potentials proposed, and r²SCAN+rVV10, optB88-vdW and RPBE are single points on those structures. optB88-vdW is close kin to rev-vdW-DF2, so their agreement shows little, and RPBE has no dispersion, so it binds large fragments too weakly. A star marks what is adsorbed. Each fragment is alone in its cell on a clean face, where a film that grows is crowded and rough. Energies are electronic, with no zero-point energy unless they say so. Against 9 binding energies of H, O and small molecules on Ru, Rh and Ir, derived from measurements, the mean absolute error was 0.33 eV (29% of the mean size) in rev-vdW-DF2, 0.49 (43%) in r²SCAN+rVV10, 0.33 (29%) in optB88-vdW and 0.29 (25%) in RPBE. In rev-vdW-DF2, all of them were too strong. RPBE's error is mostly that of NH₃ and two alkanes, which it binds too weakly or not at all. In rev-vdW-DF2, 7 differences between them of over 0.2 eV (0.61 on average) were 25% off, and 100% had the right sign. So rev-vdW-DF2 missed our pass mark (0.2 eV and 25%, with differences under 50% off and 85% right in sign). Trends between faces are barely tested. No measured case had a halogen, a precursor or a large ligand, or was on Mo or a compound. In all 26 whole reactions that were checked against tabulated enthalpies (of metal halides, carbonyls and RuO₄), all four methods put the way from the gaseous precursor to the film too far uphill, by a mean 1.6 to 1.9 eV a molecule (47% to 57% of the mean size). Their spread doesn't show this error, and how it's shared among the steps is unknown."], "members": [{"member": "Al₃Ti(110)", "note": "TiCpCl2* has a moment in r²SCAN+rVV10 that differs from rev-vdW-DF2's by over 2 μB, so that energy may include the slab's own magnetism.", "rev-vdW-DF2": 0.8, "r²SCAN+rVV10": 0.93, "optB88-vdW": 0.78, "RPBE": 0.69}, {"member": "C49-TiSi₂(021)", "note": "TiCpCl2* moves an atom of the slab by 1.26 Å, so it doesn't simply lie on the face as that was cut.", "rev-vdW-DF2": 1.26, "r²SCAN+rVV10": 1.34, "optB88-vdW": 1.34, "RPBE": 1.03}, {"member": "C54-TiSi₂(111)", "note": "(Cp)* moves an atom of the slab by 1.39 Å, so it doesn't simply lie on the face as that was cut.", "rev-vdW-DF2": 0.46, "r²SCAN+rVV10": 0.56, "optB88-vdW": 0.41, "RPBE": 0.41}, {"member": "C54-TiSi₂(131)", "rev-vdW-DF2": -0.27, "r²SCAN+rVV10": -0.16, "optB88-vdW": -0.22, "RPBE": -0.14}, {"member": "TiN(100)", "rev-vdW-DF2": 1.06, "r²SCAN+rVV10": 1.0, "optB88-vdW": 0.97, "RPBE": 1.12}, {"member": "TiSi(210)", "rev-vdW-DF2": 0.59, "r²SCAN+rVV10": 0.73, "optB88-vdW": 0.58, "RPBE": 0.48}, {"member": "Ti₅Si₃(0001)", "note": "TiCpCl2* has no spin in r²SCAN+rVV10, which would make the slab a stronger magnet. Its energy includes rev-vdW-DF2's change with spin less the clean slab's, of -0.05 eV. TiCpCl2* had the program's warning on its electronic state: unconfirmed state. TiCpCl2* has a ring that lies on the slab, and holds its Ti by only one carbon, so it's well on the way to splitting. TiCl2* has no spin in r²SCAN+rVV10, which would make the slab a stronger magnet. Its energy includes rev-vdW-DF2's change with spin less the clean slab's, of -0.05 eV. TiCl2* had the program's warning on its electronic state: unconfirmed state. (Cp)* has no spin in r²SCAN+rVV10, which would make the slab a stronger magnet. Its energy includes rev-vdW-DF2's change with spin less the clean slab's, of -0.02 eV. (Cp)* had the program's warning on its electronic state: unconfirmed state.", "rev-vdW-DF2": 0.18, "r²SCAN+rVV10": 0.21, "optB88-vdW": 0.18, "RPBE": 0.03}, {"member": "γ-TiAl(110)", "note": "TiCpCl2* has a moment, but r²SCAN+rVV10 would make the whole slab a magnet. So that method ran without spin, and its energy includes rev-vdW-DF2's change with spin, of -0.02 eV. TiCpCl2* has a moment in RPBE that differs from rev-vdW-DF2's by over 2 μB, so that energy may include the slab's own magnetism. TiCl2* has a moment, but r²SCAN+rVV10 would make the whole slab a magnet. So that method ran without spin, and its energy includes rev-vdW-DF2's change with spin, of -0.02 eV. TiCl2* has a moment in RPBE that differs from rev-vdW-DF2's by over 2 μB, so that energy may include the slab's own magnetism.", "rev-vdW-DF2": 0.85, "r²SCAN+rVV10": 0.96, "optB88-vdW": 0.83, "RPBE": 0.69}], "agreement": {"margin": 0.05, "all methods but RPBE": {"on_each_member's_sign": {"agree": 8, "disagree": 0}, "on_each_pair's_order": {"agree": 26, "disagree": 0, "too_close_to_tell": 2}}, "all methods": {"on_each_member's_sign": {"agree": 7, "disagree": 0, "too_close_to_tell": 1}, "on_each_pair's_order": {"agree": 25, "disagree": 1, "too_close_to_tell": 2}}, "r²SCAN+rVV10 against rev-vdW-DF2": {"on_each_member's_sign": {"agree": 8, "disagree": 0}, "on_each_pair's_order": {"agree": 26, "disagree": 0, "too_close_to_tell": 2}, "mean_difference": 0.08, "mean_absolute_difference_as_percent_of_the_mean_size": 13.9, "mean_absolute_difference_in_changes_between_members_as_percent_of_their_mean_size": 12.1}, "optB88-vdW against rev-vdW-DF2": {"on_each_member's_sign": {"agree": 8, "disagree": 0}, "on_each_pair's_order": {"agree": 27, "disagree": 0, "too_close_to_tell": 1}, "mean_difference": -0.0075, "mean_absolute_difference_as_percent_of_the_mean_size": 5.9, "mean_absolute_difference_in_changes_between_members_as_percent_of_their_mean_size": 10.7}, "RPBE against rev-vdW-DF2": {"on_each_member's_sign": {"agree": 7, "disagree": 0, "too_close_to_tell": 1}, "on_each_pair's_order": {"agree": 26, "disagree": 1, "too_close_to_tell": 1}, "mean_difference": -0.0775, "mean_absolute_difference_as_percent_of_the_mean_size": 18.3, "mean_absolute_difference_in_changes_between_members_as_percent_of_their_mean_size": 23.8}}}, {"quantity": "the barrier, as the rise from the reactants to the highest of them, the top and the products, in eV", "methods_and_checks": ["Plane-wave PAW DFT. rev-vdW-DF2 made the structures and vibrations, from starts that learned potentials proposed, and r²SCAN+rVV10, optB88-vdW and RPBE are single points on those structures. optB88-vdW is close kin to rev-vdW-DF2, so their agreement shows little, and RPBE has no dispersion, so it binds large fragments too weakly. A star marks what is adsorbed. Each fragment is alone in its cell on a clean face, where a film that grows is crowded and rough. Energies are electronic, with no zero-point energy unless they say so. Against 15 barriers of small molecules on Ru, Rh, Ir and NiAl, derived from measurements (three are those of functionals that match molecular beams, one of them RPBE), the mean absolute error was 0.41 eV (46% of the mean size) in rev-vdW-DF2, 0.50 (55%) in r²SCAN+rVV10, 0.35 (39%) in optB88-vdW and 0.16 (18%) in RPBE. On average rev-vdW-DF2 put the 7 from the gas 0.56 eV (77%) too low, the 5 splittings on the surface 0.29 eV (31%) too low and the 3 recombinations 0.28 eV (22%) too high. In rev-vdW-DF2, 29 differences between them of over 0.2 eV (0.87 on average) were 58% off, and 86% had the right sign. So rev-vdW-DF2 missed our pass mark (0.2 eV and 25%, with differences under 50% off and 85% right in sign). RPBE met it. Trends between faces are barely tested. No measured case had a halogen, a precursor or a large ligand, or was on Mo or a silicide. In all 26 whole reactions that were checked against tabulated enthalpies (of metal halides, carbonyls and RuO₄), all four methods put the way from the gaseous precursor to the film too far uphill, by a mean 1.6 to 1.9 eV a molecule (47% to 57% of the mean size). Their spread doesn't show this error, and how it's shared among the steps is unknown."], "members": [{"member": "Al₃Ti(110)", "note": "The Ti–C distance is already 2.75 Å in the minimum before this saddle, which is past what counts as a bond. TiCpCl2* has a moment in r²SCAN+rVV10 that differs from rev-vdW-DF2's by over 2 μB, so that energy may include the slab's own magnetism.", "rev-vdW-DF2": 1.39, "r²SCAN+rVV10": 1.55, "optB88-vdW": 1.34, "RPBE": 1.27}, {"member": "C49-TiSi₂(021)", "note": "TiCpCl2* moves an atom of the slab by 1.26 Å, so it doesn't simply lie on the face as that was cut. ", "rev-vdW-DF2": 1.83, "r²SCAN+rVV10": 2.03, "optB88-vdW": 1.87, "RPBE": 1.49}, {"member": "C54-TiSi₂(111)", "note": "The saddle's mode hardly changes the reacting Ti–C distance, so it's mainly another motion, such as a turn, a slide or an approach to the slab. (Cp)* moves an atom of the slab by 1.39 Å, so it doesn't simply lie on the face as that was cut.", "rev-vdW-DF2": 1.05, "r²SCAN+rVV10": 1.09, "optB88-vdW": 1.02, "RPBE": 1.1}, {"member": "C54-TiSi₂(131)", "rev-vdW-DF2": 1.24, "r²SCAN+rVV10": 1.31, "optB88-vdW": 1.23, "RPBE": 1.33}, {"member": "TiN(100)", "rev-vdW-DF2": 1.23, "r²SCAN+rVV10": 1.17, "optB88-vdW": 1.14, "RPBE": 1.42}, {"member": "TiSi(210)", "rev-vdW-DF2": 1.17, "r²SCAN+rVV10": 1.23, "optB88-vdW": 1.08, "RPBE": 1.11}, {"member": "Ti₅Si₃(0001)", "note": "TiCpCl2* has no spin in r²SCAN+rVV10, which would make the slab a stronger magnet. Its energy includes rev-vdW-DF2's change with spin less the clean slab's, of -0.05 eV. TiCpCl2* had the program's warning on its electronic state: unconfirmed state. TiCpCl2* has a ring that lies on the slab, and holds its Ti by only one carbon, so it's well on the way to splitting. TiCl2* has no spin in r²SCAN+rVV10, which would make the slab a stronger magnet. Its energy includes rev-vdW-DF2's change with spin less the clean slab's, of -0.05 eV. TiCl2* had the program's warning on its electronic state: unconfirmed state. (Cp)* has no spin in r²SCAN+rVV10, which would make the slab a stronger magnet. Its energy includes rev-vdW-DF2's change with spin less the clean slab's, of -0.02 eV. (Cp)* had the program's warning on its electronic state: unconfirmed state. The top has no spin in r²SCAN+rVV10, which would make the slab a stronger magnet. Its energy includes rev-vdW-DF2's change with spin less the clean slab's, of -0.04 eV. The top had the program's warning on its electronic state: changed order, unconfirmed state.", "rev-vdW-DF2": 0.66, "r²SCAN+rVV10": 0.69, "optB88-vdW": 0.7, "RPBE": 0.76}, {"member": "γ-TiAl(110)", "note": "TiCpCl2* has a moment, but r²SCAN+rVV10 would make the whole slab a magnet. So that method ran without spin, and its energy includes rev-vdW-DF2's change with spin, of -0.02 eV. TiCpCl2* has a moment in RPBE that differs from rev-vdW-DF2's by over 2 μB, so that energy may include the slab's own magnetism. TiCl2* has a moment, but r²SCAN+rVV10 would make the whole slab a magnet. So that method ran without spin, and its energy includes rev-vdW-DF2's change with spin, of -0.02 eV. TiCl2* has a moment in RPBE that differs from rev-vdW-DF2's by over 2 μB, so that energy may include the slab's own magnetism.", "rev-vdW-DF2": 1.36, "r²SCAN+rVV10": 1.5, "optB88-vdW": 1.35, "RPBE": 1.37}], "agreement": {"margin": 0.05, "all methods but RPBE": {"on_each_member's_sign": {"agree": 8, "disagree": 0}, "on_each_pair's_order": {"agree": 25, "disagree": 1, "too_close_to_tell": 2}}, "all methods": {"on_each_member's_sign": {"agree": 8, "disagree": 0}, "on_each_pair's_order": {"agree": 20, "disagree": 4, "too_close_to_tell": 4}}, "r²SCAN+rVV10 against rev-vdW-DF2": {"on_each_member's_sign": {"agree": 8, "disagree": 0}, "on_each_pair's_order": {"agree": 25, "disagree": 1, "too_close_to_tell": 2}, "mean_difference": 0.08, "mean_absolute_difference_as_percent_of_the_mean_size": 7.7, "mean_absolute_difference_in_changes_between_members_as_percent_of_their_mean_size": 26.6}, "optB88-vdW against rev-vdW-DF2": {"on_each_member's_sign": {"agree": 8, "disagree": 0}, "on_each_pair's_order": {"agree": 26, "disagree": 0, "too_close_to_tell": 2}, "mean_difference": -0.025, "mean_absolute_difference_as_percent_of_the_mean_size": 3.6, "mean_absolute_difference_in_changes_between_members_as_percent_of_their_mean_size": 16.2}, "RPBE against rev-vdW-DF2": {"on_each_member's_sign": {"agree": 8, "disagree": 0}, "on_each_pair's_order": {"agree": 21, "disagree": 2, "too_close_to_tell": 5}, "mean_difference": -0.01, "mean_absolute_difference_as_percent_of_the_mean_size": 9.7, "mean_absolute_difference_in_changes_between_members_as_percent_of_their_mean_size": 50.6}}}]}